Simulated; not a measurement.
{"formula": "AgHgI2", "space_group": "P-1", "property": "band gap", "method": {"name": "HSE06, without phonons or spin–orbit coupling, but for the values that name the coupling", "program": "dft", "known_error": "In our tests on 80 compounds of Cu or Ag, HSE06 missed the measured gap by 0.35 eV on average, and was usually too narrow."}, "notes": ["HSE06's band edges were sought on its k-mesh, at points where the ground state's bands lie at or near their edges, and where its own levels pointed to a narrower gap. So a place that symmetry doesn't fix is usually taken from those bands, and is only rough.", "The change that spin–orbit coupling makes to the gap is from HSE06 made self-consistent with it.", "Coordinates of k are in the reciprocal axes of the conventional cell."], "structure": {"cell": {"a": 4.517, "b": 7.688, "c": 8.478, "alpha": 89.62, "beta": 74.83, "gamma": 72.55}, "sites": [["Ag", "2i", 0.1788, 0.1244, 0.0196], ["Hg", "2i", 0.3711, 0.8756, 0.5587], ["I", "2i", 0.0586, 0.6341, 0.6867], ["I", "2i", 0.2799, 0.7745, 0.1649]], "relaxed_in": "r²SCAN+rVV10", "starting_structure": "a calculated one from the Alexandria database"}, "values": {"band_gap_eV": 2.37, "gap_type": "indirect", "valence_top_at": "near k = (0.15, −0.02, 0.02)", "conduction_bottom_at": "zone-boundary point k = (0.5, 0.5, 0.5)", "least_direct_gap_eV": 2.86, "least_direct_gap_at": "near k = (0.03, 0.28, 0.1)", "band_gap_with_spin_orbit_eV": 2.3, "least_direct_gap_with_spin_orbit_eV": 2.68}, "ground_state": {"method": "r²SCAN+rVV10", "program": "dft", "energy_above_hull_meV_per_atom": 6, "band_gap_eV": 1.75, "band_gap_with_spin_orbit_eV": 1.7, "magnetic_order": "none"}, "run_times": {"this_property": ["HSE06 single point with band energies, 2 runs (8 atoms): 8 s (16 k-points, bands at 3 k-points) and 35 s (40 k-points, bands at 8 k-points) on 16 vCPUs.", "HSE06+SOC single point with band energies (8 atoms, 16 k-points, bands at 3 k-points): 2.3 min on 16 vCPUs (Intel Xeon).", "Together these used 48 vCPU-minutes."]}}